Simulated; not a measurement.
{"material": "Fm-3m YSe(100) on P6₃/mmc Ti(10-10)", "family": "joints between two conductors", "design": {"substrate": "Ti", "film": "YSe", "fit": 1}, "method": "One abrupt interface between two stoichiometric slabs in vacuum, at 0 K, with the film strained to the substrate. Each crystal was relaxed beforehand in r²SCAN+rVV10 in VASP. The learned potential PET-MAD ranked its faces and endings, and with D3 chose the arrangement, and but for a ferromagnet set the film's thinning and inner displacements and each slab's far face, which DFT holds as they are. r²SCAN+rVV10 in our DFT code (PAW, 480 eV, dipole correction) relaxed up to 6 Å on each side of the interface, and the same atoms of each slab alone, for up to three pairs of endings. The values are those of the pair with the highest work of separation less what its two cuts cost in the potential.", "check_against_measurements": {"summary": "The works were compared with published values for 30 pairs. The 6 pairs of solid elements, whose values rest on estimated surface energies, were 0.27 J/m² off (root mean square), but the 24 of a metal on a carbide, nitride or boride, mostly measured as liquid drops and then raised by 28% (the median by which the solid metals' calculated surface energies exceed their liquids' measured surface tensions), were 1.3 J/m² too high on average, and their differences hardly beat predicting none (1.15 against 1.26 J/m²). The work functions of 41 faces, nearly all of elements, were 0.31 eV off, and 0.11 eV too low on average. Works between other compounds, and the distance, are unchecked. About a fifth of the library was added after this comparison: most of its magnets, ordered alloys and semimetals, every crystal of over 24 atoms, and those with Pr, Nd or a noble gas.", "properties": {"work of separation": {"bar": "missed, with an error in a change of 1.18 J/m², against a bar of 0.45 and 1.44 for predicting no change", "least_change_taken_as_resolved": "1.45 J/m²"}, "contact potential": {"bar": "missed, with an error in a change of 0.41 eV, against a bar of 0.30 and 0.82 for predicting no change", "least_change_taken_as_resolved": "0.45 eV"}}}, "warnings": ["Nothing tests whether the two crystals would react, or whether this interface could be grown. Other faces, endings or oxygen contents can give very different values."], "substrate": {"formula": "Ti", "space_group": "P6_3/mmc", "lattice_lengths_A": [2.93, 2.93, 4.638], "face": "(10-10)", "cells_in_the_ending": 1, "outer_planes_before_relaxing": "Ti, Ti at 0.8 Å, Ti at 2.5 Å", "bare_work_function_eV": 3.95}, "film": {"formula": "YSe", "space_group": "Fm-3m", "lattice_lengths_A": [5.742, 5.742, 5.742], "face": "(100)", "cells_in_the_ending": 1, "outer_planes_before_relaxing": "YSe, YSe at 2.9 Å", "bare_work_function_eV": 2.75}, "fit": "5 cells of YSe(100) on 6 of Ti(10-10), with [031] along [1-210], in 81.5 Å² and 110 atoms; the film is strained by +2.2% and −3.2% in the plane and +0.3% along its normal", "values": {"work_of_separation_J_per_m2": 2.01, "shortest_distance_across_A": 2.58, "contact_potential_eV": -1.2}, "standard_errors": {}, "definitions": {"work_of_separation_J_per_m2": "The energy to part the interface into two relaxed slabs, with the film still strained.", "shortest_distance_across_A": "The shortest distance between an atom of the substrate and one of the film.", "contact_potential_eV": "The film's work function less the substrate's, on the bare faces that join."}, "search": ["the learned potential PET-MAD, with D3's dispersion, relaxed 32 placings, and has a work of separation of 2.21 J/m² for this one", "Ti ends, before relaxing and in one cell of its face, in Ti, Ti at 0.8 Å, Ti at 2.5 Å", "YSe ends, before relaxing and in one cell of its face, in YSe, YSe at 2.9 Å"], "other_endings": [], "bonding": "shortest distance across 2.58 Å (Se–Ti, the film's atom first); contacts within 1.17 times their covalent radii and 0.7 Å of both atoms' shortest: Se–Ti 9.8 per nm² at 2.58–2.91 Å, Y–Ti 15.9 per nm² at 3.02–3.52 Å", "structure": {"cell_A": [[8.79, 0.0, 0.0], [0.0, 9.275, 0.0], [0.0, 0.0, 38.4]], "symbols": "Ti Ti Ti Ti Ti Ti Ti Ti Ti Ti Ti Ti Ti Ti Ti Ti Ti Ti Ti Ti Ti Ti Ti Ti Ti Ti Ti Ti Ti Ti Ti Ti Ti Ti Ti Ti Ti Ti Ti Ti Ti Ti Ti Ti Ti Ti Ti Ti Ti Ti Ti Ti Ti Ti Ti Ti Ti Ti Ti Ti Y Se Y Se Y Se Y Se Y Se Y Se Y Se Y Se Y Se Y Se Y Se Y Se Y Se Y Se Y Se Y Se Y Se Y Se Y Se Y Se Y Se Y Se Y Se Y Se Y Se", "substrate_atoms": 60, "positions_from_the_learned_potential_A": [[2.92, 3.48, 6.8], [1.46, 1.16, 7.61], [1.46, 3.48, 9.19], [8.79, 1.16, 10.01], [2.93, 3.48, 11.7], [1.46, 1.16, 12.54], [1.39, 3.43, 14.27], [8.53, 1.07, 15.0], [2.92, 3.3, 17.19], [1.47, 1.14, 16.63], [2.92, 8.12, 6.8], [1.46, 5.8, 7.61], [1.46, 8.12, 9.19], [8.79, 5.8, 10.01], [2.93, 8.12, 11.7], [1.46, 5.8, 12.54], [1.54, 8.16, 14.31], [0.05, 6.0, 15.16], [2.9, 7.94, 16.66], [1.5, 5.81, 17.62], [5.85, 3.48, 6.8], [4.39, 1.16, 7.61], [4.39, 3.48, 9.19], [2.93, 1.16, 10.01], [5.86, 3.48, 11.7], [4.39, 1.16, 12.54], [4.44, 3.52, 14.14], [3.19, 1.26, 15.01], [5.61, 3.33, 16.61], [4.36, 0.85, 17.59], [5.85, 8.12, 6.8], [4.39, 5.8, 7.61], [4.39, 8.12, 9.19], [2.93, 5.8, 10.01], [5.86, 8.12, 11.7], [4.39, 5.8, 12.54], [4.39, 8.04, 14.3], [2.89, 5.58, 15.16], [6.14, 8.23, 16.63], [4.53, 5.87, 17.42], [8.78, 3.48, 6.8], [7.32, 1.16, 7.61], [7.32, 3.48, 9.19], [5.86, 1.16, 10.01], [8.79, 3.48, 11.7], [7.32, 1.16, 12.54], [7.35, 3.55, 14.33], [5.85, 1.14, 14.89], [0.14, 3.67, 16.66], [7.42, 1.48, 17.58], [8.78, 8.12, 6.8], [7.32, 5.8, 7.61], [7.32, 8.12, 9.19], [5.86, 5.8, 10.01], [8.79, 8.12, 11.7], [7.32, 5.8, 12.54], [7.3, 8.06, 14.14], [5.85, 5.8, 15.04], [0.06, 8.27, 17.18], [7.21, 5.66, 17.39], [3.28, 6.76, 31.19], [2.4, 3.98, 31.6], [2.4, 3.97, 28.61], [3.28, 6.75, 28.46], [3.28, 6.76, 25.67], [2.4, 3.97, 25.67], [2.4, 3.99, 22.73], [3.28, 6.76, 22.82], [3.31, 7.03, 19.98], [2.47, 4.13, 19.79], [5.04, 3.05, 31.19], [4.16, 0.27, 31.6], [4.16, 0.26, 28.61], [5.03, 3.04, 28.46], [5.03, 3.05, 25.67], [4.16, 0.26, 25.67], [4.16, 0.25, 22.89], [5.03, 3.05, 22.76], [5.11, 3.12, 19.7], [4.17, 0.44, 20.14], [8.55, 4.9, 31.19], [7.67, 2.12, 31.6], [7.67, 2.11, 28.61], [8.55, 4.9, 28.46], [8.55, 4.9, 25.67], [7.67, 2.12, 25.67], [7.67, 2.12, 22.88], [8.55, 4.89, 22.82], [8.53, 4.64, 19.98], [7.66, 1.94, 20.13], [1.52, 1.19, 31.19], [0.64, 7.69, 31.6], [0.64, 7.68, 28.61], [1.52, 1.19, 28.46], [1.52, 1.19, 25.67], [0.64, 7.68, 25.67], [0.64, 7.66, 22.73], [1.52, 1.19, 22.73], [1.51, 1.17, 19.56], [0.58, 7.53, 19.81], [6.79, 8.61, 31.19], [5.92, 5.83, 31.6], [5.92, 5.82, 28.61], [6.79, 8.61, 28.46], [6.79, 8.61, 25.67], [5.91, 5.83, 25.67], [5.92, 5.83, 22.77], [6.8, 8.6, 22.77], [6.72, 8.51, 19.73], [5.91, 5.82, 19.85]], "relaxed_positions_A": [[2.92, 3.48, 6.8], [1.46, 1.16, 7.61], [1.46, 3.48, 9.19], [8.79, 1.16, 10.01], [2.93, 3.48, 11.7], [1.46, 1.16, 12.54], [1.39, 3.46, 14.32], [8.5, 1.07, 15.05], [2.94, 3.3, 17.17], [1.47, 1.15, 16.58], [2.92, 8.12, 6.8], [1.46, 5.8, 7.61], [1.46, 8.12, 9.19], [8.79, 5.8, 10.01], [2.93, 8.12, 11.7], [1.46, 5.8, 12.54], [1.55, 8.15, 14.34], [0.03, 5.99, 15.16], [2.94, 7.97, 16.7], [1.48, 5.81, 17.58], [5.85, 3.48, 6.8], [4.39, 1.16, 7.61], [4.39, 3.48, 9.19], [2.93, 1.16, 10.01], [5.86, 3.48, 11.7], [4.39, 1.16, 12.54], [4.46, 3.52, 14.15], [3.22, 1.27, 15.06], [5.68, 3.39, 16.63], [4.39, 0.88, 17.63], [5.85, 8.12, 6.8], [4.39, 5.8, 7.61], [4.39, 8.12, 9.19], [2.93, 5.8, 10.01], [5.86, 8.12, 11.7], [4.39, 5.8, 12.54], [4.37, 8.03, 14.28], [2.91, 5.6, 15.17], [6.05, 8.2, 16.64], [4.52, 5.82, 17.49], [8.78, 3.48, 6.8], [7.32, 1.16, 7.61], [7.32, 3.48, 9.19], [5.86, 1.16, 10.01], [8.79, 3.48, 11.7], [7.32, 1.16, 12.54], [7.36, 3.58, 14.29], [5.86, 1.16, 14.93], [0.04, 3.64, 16.71], [7.37, 1.45, 17.63], [8.78, 8.12, 6.8], [7.32, 5.8, 7.61], [7.32, 8.12, 9.19], [5.86, 5.8, 10.01], [8.79, 8.12, 11.7], [7.32, 5.8, 12.54], [7.27, 8.07, 14.16], [5.85, 5.8, 15.07], [-0.0, 8.29, 17.16], [7.21, 5.76, 17.48], [3.25, 6.74, 31.24], [2.37, 3.96, 31.65], [2.37, 3.95, 28.67], [3.25, 6.73, 28.52], [3.25, 6.74, 25.73], [2.37, 3.95, 25.73], [2.37, 4.01, 22.69], [3.25, 6.74, 22.89], [3.26, 7.01, 20.08], [2.45, 4.15, 19.76], [5.01, 3.03, 31.24], [4.13, 0.25, 31.65], [4.13, 0.24, 28.67], [5.0, 3.02, 28.52], [5.0, 3.03, 25.73], [4.12, 0.24, 25.73], [4.13, 0.22, 22.89], [4.99, 3.04, 22.81], [5.09, 3.09, 19.77], [4.13, 0.41, 20.15], [8.52, 4.88, 31.24], [7.64, 2.1, 31.65], [7.64, 2.09, 28.67], [8.52, 4.88, 28.52], [8.52, 4.88, 25.73], [7.64, 2.1, 25.73], [7.63, 2.11, 22.89], [8.51, 4.87, 22.89], [8.51, 4.61, 20.07], [7.64, 1.93, 20.15], [1.49, 1.17, 31.24], [0.61, 7.67, 31.65], [0.61, 7.66, 28.67], [1.49, 1.17, 28.52], [1.49, 1.17, 25.73], [0.61, 7.66, 25.73], [0.6, 7.6, 22.7], [1.49, 1.17, 22.77], [1.49, 1.17, 19.6], [0.53, 7.48, 19.77], [6.76, 8.59, 31.24], [5.89, 5.81, 31.65], [5.88, 5.8, 28.67], [6.76, 8.59, 28.52], [6.76, 8.59, 25.73], [5.88, 5.81, 25.73], [5.88, 5.81, 22.79], [6.77, 8.57, 22.81], [6.68, 8.52, 19.78], [5.88, 5.81, 19.9]], "largest_force_eV_per_A": 0.055}, "run_times": ["structure search with the learned potential PET-MAD and D3 (110 atoms): 148 s on 16 vCPUs (AMD EPYC).", "r²SCAN+rVV10 relaxation of a slab in our DFT code, 3 runs (50 to 110 atoms): 59 to 464 s each on 16 vCPUs (AMD EPYC, Intel Xeon).", "r²SCAN+rVV10 single point of a slab in our DFT code, 3 runs (50 to 110 atoms): 47 to 305 s each on 16 vCPUs (AMD EPYC, Intel Xeon)."]}